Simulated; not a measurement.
{"formula": "W3MoTe4Se4", "space_group": "P-6m2", "property": "band gap under pressure", "method": {"name": "r²SCAN+rVV10, from cells of slightly less and more volume with the shape and atoms relaxed, at 0 K", "program": "dft", "known_error": "In our tests of r²SCAN on nine mostly stiff crystals without moments, the gap's dE/d ln V was on average 1.0 eV from the measured one and its dE/dP 7 meV per GPa, though a soft crystal's error per GPa can be many times that."}, "notes": ["Its molecules, chains or layers are only weakly bound to one another, so the modulus, and any slope per GPa, is rough.", "The remaining notes are on the crystal's structure and ground state.", "The ground state's two gaps alone don't show whether spin–orbit coupling has inverted the bands.", "With spin–orbit coupling a gap in r²SCAN+rVV10 is usually too narrow, unless the bands are inverted, so it needn't be nearer the real one than the gap without."], "caution": "Some of these results are doubtful; see the notes after them.", "values": {"gap_slope_with_pressure_meV_per_GPa": 52.2, "gap_slope_with_log_volume_eV": -1.94, "least_direct_gap_slope_with_log_volume_eV": -1.94, "hydrostatic_bulk_modulus_GPa": 37.2}, "structure": {"cell": {"a": 3.416, "c": 27.348}, "sites": [["W", "1a", 0, 0, 0], ["W", "2h", "1/3", "2/3", 0.2505], ["Mo", "1b", 0, 0, 0.5], ["Te", "2g", 0, 0, 0.1829], ["Te", "2g", 0, 0, 0.3181], ["Se", "2h", "1/3", "2/3", 0.0595], ["Se", "2h", "1/3", "2/3", 0.4407]], "relaxed_in": "r²SCAN+rVV10", "starting_structure": "a calculated one from the Alexandria database"}, "ground_state": {"method": "r²SCAN+rVV10", "program": "dft", "energy_above_hull_meV_per_atom": 60, "band_gap_eV": 0.4, "band_gap_with_spin_orbit_eV": 0.17, "magnetic_order": "none"}, "notes_on_the_results": {"notes": ["With 2% less and more volume (steps of 0.02 in ln V), and the shape and atoms relaxed, the pressure changes by +0.83 and −0.66 GPa, which is a bulk modulus of 37.2 GPa. Each 1% of volume changes a by 0.14% and c by 0.71%.", "The r²SCAN+rVV10 gap changes by +39 meV when squeezed and by −39 meV when stretched, so dE/d ln V is −1.94 eV and dE/dP is 52.2 meV per GPa.", "The gap stays direct, so the least direct gap has nearly the same slope.", "Spin–orbit coupling more than halves the gap in r²SCAN+rVV10, so these values, which leave it out, may be far off.", "The remaining notes are on the crystal's structure and ground state.", "The crystal's relaxation began in space group P3m1 with 12 atoms in the primitive cell, and ended within 0.03 Å of the higher symmetry of space group P-6m2.", "In r²SCAN+rVV10, a gap as narrow as this crystal's is often half the real one, or less."]}, "run_times": {"this_property": ["r²SCAN+rVV10 relaxation in a fixed cell, 7 runs (12 atoms, 242 k-points): from 8 s to 24 s (both of those: 1 step) on 16 vCPUs, summing to 1.8 min.", "r²SCAN+rVV10 single point with band energies, 3 runs (12 atoms, 162 k-points, bands at 33 k-points): 8 to 12 s each on 16 vCPUs (AMD EPYC), summing to 30 s.", "Together these used 37 vCPU-minutes."]}}